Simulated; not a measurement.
{"series": "A metal's adatom takes a ligand from the terrace and desorbs (the metal and its face: Rh on Rh(111); the element that it takes: F; its other ligands, which are O atoms: 0; the atoms of that element on the cell's terrace: 9)", "what_changes": "the atoms of that element that it already has", "about": "These values are gathered from the members' own records, and the series may have further members that aren't given here. A pair of members is compared in the methods that have both. The methods disagree on it if two put it in opposite orders, each by more than any stated margin, and it's otherwise too close to tell if one is within that margin. Signs are counted likewise. A percentage is null where the mean size is within the margin. Agreement between methods doesn't show that they're right.", "quantities": [{"quantity": "the barrier to the ligand's uptake, from the lowest earlier minimum, in eV", "methods_and_checks": ["Plane-wave PAW DFT on slabs in the DFT code, with no zero-point terms. A learned potential proposed the structures, r²SCAN+rVV10 converged them, and any other method is a single point on those. This sort of step hasn't been checked against measurements. In a related check of 14 measured bonds of H, O, Cl and I atoms to metals, r²SCAN+rVV10 overbound by a mean 12% (28% in the four with a halogen), where RPBE erred by 5%. The methods' agreement is therefore also counted without them. Each member's path starts from just one arrangement. So a difference of several tenths of an eV, or as much as a barrier itself, may only reflect the side from which the ligand comes, or a missed path."], "members": [{"member": "1", "note": "Its own record lists a doubt. Its path ends 0.22 eV above the lowest adsorbed product found.", "r²SCAN+rVV10": 0.03, "rev-vdW-DF2": 0.01, "RPBE": -0.03}, {"member": "2", "note": "Its own record lists a doubt. The barrier counts from before a move of 1.2 Å to the path's start, whose own saddle wasn't located. Its path ends 0.19 eV above the lowest adsorbed product found. ", "r²SCAN+rVV10": 0.12, "rev-vdW-DF2": 0.1, "RPBE": 0.09}, {"member": "3", "note": "Its own record lists a doubt.", "r²SCAN+rVV10": 0.1, "rev-vdW-DF2": 0.14, "RPBE": 0.14}], "agreement": {"margin": 0.03, "rev-vdW-DF2 against r²SCAN+rVV10": {"on_each_member's_sign": {"agree": 2, "disagree": 0, "too_close_to_tell": 1}, "on_each_pair's_order": {"agree": 2, "disagree": 0, "too_close_to_tell": 1}, "mean_difference": 0.0, "mean_absolute_difference_as_percent_of_the_mean_size": 32.0, "mean_absolute_difference_in_changes_between_members_as_percent_of_their_mean_size": 66.7}, "RPBE against r²SCAN+rVV10": {"on_each_member's_sign": {"agree": 2, "disagree": 0, "too_close_to_tell": 1}, "on_each_pair's_order": {"agree": 2, "disagree": 0, "too_close_to_tell": 1}, "mean_difference": -0.0167, "mean_absolute_difference_as_percent_of_the_mean_size": 52.0, "mean_absolute_difference_in_changes_between_members_as_percent_of_their_mean_size": 111.1}}}, {"quantity": "the reaction energy of the ligand's uptake, to the lowest adsorbed product found, in eV", "methods_and_checks": ["Plane-wave PAW DFT on slabs in the DFT code, with no zero-point terms. A learned potential proposed the structures, r²SCAN+rVV10 converged them, and any other method is a single point on those. This sort of step hasn't been checked against measurements. In a related check of 14 measured bonds of H, O, Cl and I atoms to metals, r²SCAN+rVV10 overbound by a mean 12% (28% in the four with a halogen), where RPBE erred by 5%. The methods' agreement is therefore also counted without them."], "members": [{"member": "1", "note": "Its own record lists a doubt.", "r²SCAN+rVV10": -1.31, "rev-vdW-DF2": -1.17, "RPBE": -1.01}, {"member": "2", "note": "Its own record lists a doubt.", "r²SCAN+rVV10": -0.26, "rev-vdW-DF2": -0.39, "RPBE": -0.61}, {"member": "3", "note": "Its own record lists a doubt. r²SCAN+rVV10 chose that product, and in RPBE the path's end is lower.", "r²SCAN+rVV10": -0.84, "rev-vdW-DF2": -0.66}]}, {"quantity": "the desorption energy of the lowest adsorbed product found, in eV", "methods_and_checks": ["Plane-wave PAW DFT on slabs in the DFT code, with no zero-point terms. A learned potential proposed the structures, r²SCAN+rVV10 converged them, and any other method is a single point on those. This sort of step hasn't been checked against measurements. In a related check of 14 measured bonds of H, O, Cl and I atoms to metals, r²SCAN+rVV10 overbound by a mean 12% (28% in the four with a halogen), where RPBE erred by 5%. The methods' agreement is therefore also counted without them."], "members": [{"member": "1", "note": "Its own record lists a doubt.", "r²SCAN+rVV10": 2.79, "rev-vdW-DF2": 2.52, "RPBE": 1.07}, {"member": "2", "note": "Its own record lists a doubt.", "r²SCAN+rVV10": 2.76, "rev-vdW-DF2": 2.53, "RPBE": 1.05}, {"member": "3", "note": "Its own record lists a doubt. r²SCAN+rVV10 chose that product, and in RPBE the path's end is lower.", "r²SCAN+rVV10": 2.94, "rev-vdW-DF2": 2.42}]}, {"quantity": "the reaction energy, to the product in the gas, in eV", "methods_and_checks": ["Plane-wave PAW DFT on slabs in the DFT code, with no zero-point terms. A learned potential proposed the structures, r²SCAN+rVV10 converged them, and any other method is a single point on those. This sort of step hasn't been checked against measurements. In a related check of 14 measured bonds of H, O, Cl and I atoms to metals, r²SCAN+rVV10 overbound by a mean 12% (28% in the four with a halogen), where RPBE erred by 5%. The methods' agreement is therefore also counted without them."], "members": [{"member": "1", "note": "Its own record lists a doubt.", "r²SCAN+rVV10": 1.48, "rev-vdW-DF2": 1.35, "RPBE": 0.06}, {"member": "2", "note": "Its own record lists a doubt.", "r²SCAN+rVV10": 2.5, "rev-vdW-DF2": 2.14, "RPBE": 0.45}, {"member": "3", "note": "Its own record lists a doubt.", "r²SCAN+rVV10": 2.1, "rev-vdW-DF2": 1.76, "RPBE": 0.03}], "agreement": {"margin": 0.03, "all methods but RPBE": {"on_each_member's_sign": {"agree": 3, "disagree": 0}, "on_each_pair's_order": {"agree": 3, "disagree": 0}}, "all methods": {"on_each_member's_sign": {"agree": 2, "disagree": 0, "too_close_to_tell": 1}, "on_each_pair's_order": {"agree": 2, "disagree": 0, "too_close_to_tell": 1}}, "rev-vdW-DF2 against r²SCAN+rVV10": {"on_each_member's_sign": {"agree": 3, "disagree": 0}, "on_each_pair's_order": {"agree": 3, "disagree": 0}, "mean_difference": -0.277, "mean_absolute_difference_as_percent_of_the_mean_size": 13.7, "mean_absolute_difference_in_changes_between_members_as_percent_of_their_mean_size": 22.5}, "RPBE against r²SCAN+rVV10": {"on_each_member's_sign": {"agree": 2, "disagree": 0, "too_close_to_tell": 1}, "on_each_pair's_order": {"agree": 2, "disagree": 0, "too_close_to_tell": 1}, "mean_difference": -1.85, "mean_absolute_difference_as_percent_of_the_mean_size": 91.1, "mean_absolute_difference_in_changes_between_members_as_percent_of_their_mean_size": 63.7}}}]}